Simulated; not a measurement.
{"material": "amorphous SiO₂/largely crystalline HfO₂ with an oxide layer of 50% Al and 50% Dy, at 3.6×10¹⁴ cations/cm²", "family": "thinner and thicker dipole layers between amorphous silica and largely crystalline hafnia", "design": {"dopant": "Al", "codopant": "Dy", "share": 50, "cations": 4}, "added_cations_1e14_per_cm2": {"Al": 1.81, "Dy": 1.81}, "method": "Learned potentials made this structure. NEP89 quenched the two films, and PET-MAD relaxed them, and then, with every mass set to 25 u, melted the middle of the stack at 5000 K, held it at 3200 K for 4.5 ps, cooled it to 1400 K in 9 ps and then to 100 K, and relaxed it. r²SCAN in our DFT code at 500 eV (PAW, Γ point, dipole correction) then relaxed it for up to 12 steps, towards 0.12 eV/Å. Atoms tagged 0 stayed where the potentials put them, and those tagged 2 moved as one body. The undoped stacks' and crystalline oxides' values were calculated beforehand in our DFT code, with the same PAW files. A threshold shift is the vacuum step of a blank, which is the same stack with a layer of HfO₂, less this stack's. The learned potential is poor for open 4f shells, so it melted Y in place of Dy, and only the DFT relaxation tells the two apart. There Dy is trivalent, with its 4f electrons held in the core, so their levels are left out of the gap. The blank's layer has as many cations as this one. What HSE06 adds to the blank is taken from a blank with eight. No cell was tested for whether bonds still join the silica to the hafnia.", "check_against_measurements": "At this dose the method failed its check. With La, Al and Y, mean shifts from the blank were 0.165 V off, where predicting no shift gives 0.166, though the three came out in the measured order. From the stack with no layer, which wasn't the check's zero, they were 0.05 V off. The measured values were interpolated or scaled from other doses, and the other elements and quantities are unchecked at this one. Measured with Al alone, in other stacks: +40 mV for each 10¹⁴/cm² (Suarez-Segovia et al., IEEE Electron Device Letters), and +0.12 V for 0.56 nm of its oxide (Zheng et al., IEEE Transactions on Electron Devices, 2022). Measured with Dy alone, in other stacks: about −0.25 V from a 1 nm cap, of which an unknown share reached the interface (Van Elshocht et al., Journal of Vacuum Science and Technology B 27, 209, 2009).", "limits": "There is no silicon channel, gate metal or fixed charge, and the layer was put at the interface by hand. The potentials have no explicit long-range electrostatics. PET-MAD's energies favour large dipoles more than r²SCAN's do, so it probably exaggerates differences between layers. The slab's free faces can set its gap. The melt's height is fixed by an assumed volume for each oxide, which the added thickness mostly repeats.", "note": "This is one small glass. Its step scatters from glass to glass by 0.6 to 1.2 V, depending on the layer, so only the mean of many is a prediction. A state's shares are as our DFT code divides it among the atoms, and another division would give other shares.", "caution": "Some of these results are doubtful; see the notes after them.", "zero_of_the_shifts": "The blank only adds HfO₂ to HfO₂, which should shift nothing, yet its vacuum step lies 0.21 ± 0.05 V from that of the stack with no layer, for an unknown cause. So the zero of these shifts is unsure by about that much, and those from the blank were mostly more negative than the measured ones. This layer's mean shift is negative from the blank and positive from the stack with no layer, so the calculation doesn't show which way it moves a threshold.", "threshold_shift_of_all_cells_V": {"mean": -0.112, "standard_error": 0.088, "cells": 124, "mean_from_the_stack_with_no_layer": 0.103}, "r2SCAN": {"vacuum_step_hafnia_less_silica_eV": -3.491, "slab_gap_eV": 0.249, "highest_filled_state_shares": {"O": 0.94, "Si": 0.06, "Hf": 0.0, "Al": 0.0, "Dy": 0.0}, "lowest_empty_state_shares": {"O": 0.4, "Si": 0.0, "Hf": 0.59, "Al": 0.0, "Dy": 0.0}, "threshold_shift_V": 2.532, "largest_force_left_eV_per_angstrom": 0.105, "dopants": {"Al": {"effective_coordination_number": 3.88, "oxygen_bond_angstrom": 1.756, "share_of_its_oxygens_on_Si": 0.57, "share_of_its_oxygens_on_Hf": 0.29}, "Dy": {"effective_coordination_number": 4.62, "oxygen_bond_angstrom": 2.255, "share_of_its_oxygens_on_Si": 0.7, "share_of_its_oxygens_on_Hf": 0.4}}, "Si_O_Si_bridges": 43, "oxygens_on_one_Si": 10, "O_O_bonds": 0}, "structure_from_the_learned_potentials": {"cell_angstrom": [10.5, 10.5, 28.0], "elements": "O O O Si O O Si Si O O O O O O Si O O Si Si O O O Si O O Si Si Si Si O O O Si Si O O O O O O O O O Si O Si O O O O O O Si Si Si O Si O Si O Si O O Si O Si Si O O O O O O O Hf O O O Hf O O O Hf O O O O Hf Hf Hf O Hf Hf Hf O Hf Hf O Hf O Hf Hf O O O Hf Hf O O O O O Hf O O O Hf O O O Hf Hf O Hf O Hf Hf O O O O O O O O O Hf O O O O O O O Al O Al O Dy O O O Dy O", "tags": "0010101110110011100001100000111101010111100011001100110001111111000011002121222112111212221121211121112122122111121222122221211111122211222212121111111111", "positions_angstrom": [[1.993, 1.491, 9.041], [4.124, 2.274, 7.644], [3.433, 6.355, 14.364], [9.264, 4.665, 6.119], [8.979, 9.247, 10.487], [5.684, 2.677, 5.612], [4.825, 9.96, 9.686], [4.426, 2.365, 10.92], [8.836, 0.608, 12.945], [8.797, 4.752, 7.674], [6.021, 8.961, 10.331], [0.85, 5.737, 9.781], [2.145, 7.383, 8.104], [10.11, 0.345, 8.796], [5.99, 5.012, 10.647], [2.996, 9.004, 14.268], [3.535, 3.328, 9.96], [0.971, 0.713, 8.033], [4.201, 2.12, 6.038], [4.209, 0.537, 5.676], [8.827, 8.846, 6.129], [6.254, 1.19, 12.544], [8.66, 10.43, 9.433], [0.707, 1.694, 6.75], [6.186, 9.282, 6.108], [2.077, 8.446, 6.871], [9.853, 7.606, 6.439], [4.667, 9.713, 6.497], [7.743, 1.369, 12.025], [4.846, 7.779, 12.623], [9.854, 4.886, 12.114], [6.516, 4.624, 9.172], [0.854, 7.152, 9.068], [8.557, 4.206, 11.518], [7.365, 2.613, 7.743], [5.449, 3.62, 11.401], [4.688, 10.034, 8.085], [3.708, 8.914, 10.386], [0.436, 9.827, 12.381], [0.865, 8.312, 10.24], [5.371, 8.029, 15.027], [10.065, 7.369, 8.065], [2.804, 2.816, 5.465], [7.881, 3.848, 8.661], [4.887, 1.024, 10.132], [10.431, 0.648, 13.206], [1.689, 9.894, 7.476], [1.978, 3.761, 7.742], [0.783, 1.92, 12.717], [5.077, 6.349, 10.565], [3.549, 8.567, 6.196], [7.71, 10.076, 8.132], [4.046, 7.832, 14.069], [10.022, 6.186, 13.065], [2.926, 2.761, 8.611], [8.186, 3.61, 5.446], [1.425, 3.113, 6.357], [9.714, 7.537, 12.248], [10.275, 8.752, 11.337], [0.166, 0.691, 14.842], [4.891, 7.927, 10.99], [8.068, 2.953, 12.386], [7.975, 1.057, 10.417], [2.226, 5.252, 14.225], [9.304, 6.249, 5.703], [7.235, 2.443, 6.121], [7.643, 9.903, 6.522], [7.726, 0.898, 5.83], [8.742, 3.671, 10.007], [1.053, 6.149, 13.564], [0.268, 4.088, 5.786], [0.856, 7.983, 5.888], [8.38, 4.81, 22.501], [9.451, 8.292, 18.918], [1.836, 3.058, 22.125], [9.54, 1.234, 18.824], [8.378, 1.311, 22.497], [0.364, 10.059, 20.74], [9.751, 8.308, 21.026], [4.187, 1.244, 18.891], [9.818, 3.047, 16.888], [0.362, 3.06, 20.738], [5.535, 8.251, 17.113], [7.287, 5.331, 11.64], [9.498, 4.833, 18.872], [3.087, 10.065, 20.542], [7.049, 1.509, 18.369], [1.837, 10.058, 22.127], [1.837, 6.557, 22.121], [7.087, 6.558, 22.129], [4.241, 4.841, 18.9], [3.051, 3.07, 18.467], [4.503, 8.31, 21.024], [2.845, 10.105, 18.415], [3.131, 8.31, 22.493], [8.053, 10.023, 18.435], [8.091, 6.484, 18.361], [6.293, 1.884, 15.474], [7.084, 3.058, 22.126], [1.532, 4.538, 15.531], [8.439, 3.021, 18.454], [0.314, 4.989, 16.996], [0.688, 1.309, 22.553], [8.926, 6.107, 14.251], [3.131, 4.808, 22.492], [9.75, 1.308, 21.026], [0.117, 1.093, 16.77], [5.94, 8.312, 22.554], [5.613, 3.057, 20.736], [1.676, 8.426, 18.795], [9.452, 9.933, 16.964], [9.525, 6.626, 16.961], [5.537, 1.209, 17.04], [3.089, 6.56, 20.538], [4.252, 6.533, 17.014], [5.615, 6.56, 20.739], [4.498, 1.308, 21.026], [0.69, 4.811, 22.551], [1.555, 9.881, 16.649], [8.338, 10.059, 20.542], [7.086, 10.059, 22.126], [9.749, 4.809, 21.026], [8.381, 8.308, 22.499], [5.44, 4.888, 16.912], [0.69, 8.306, 22.552], [2.86, 6.566, 18.439], [0.264, 8.301, 17.363], [6.806, 6.62, 16.66], [2.879, 3.983, 13.477], [1.77, 1.519, 17.967], [7.063, 4.539, 18.097], [8.337, 6.559, 20.543], [0.365, 6.558, 20.732], [5.939, 4.808, 22.55], [6.63, 9.956, 16.96], [1.496, 6.751, 16.938], [4.502, 4.808, 21.022], [5.937, 1.308, 22.552], [3.084, 3.054, 20.539], [3.13, 1.31, 22.502], [1.74, 4.658, 18.382], [8.335, 3.062, 20.542], [4.205, 8.418, 18.773], [5.617, 10.06, 20.733], [2.819, 10.326, 15.343], [3.687, 1.9, 12.251], [2.347, 2.303, 13.311], [6.962, 8.185, 18.648], [6.867, 6.417, 14.278], [4.069, 10.143, 16.706], [4.412, 3.087, 16.991], [5.832, 4.678, 14.955], [5.304, 2.668, 13.794], [3.015, 1.434, 14.732]]}, "structure_after_r2SCAN": {"cell_angstrom": [10.5, 10.5, 28.0], "elements": "O O O Si O O Si Si O O O O O O Si O O Si Si O O O Si O O Si Si Si Si O O O Si Si O O O O O O O O O Si O Si O O O O O O Si Si Si O Si O Si O Si O O Si O Si Si O O O O O O O Hf O O O Hf O O O Hf O O O O Hf Hf Hf O Hf Hf Hf O Hf Hf O Hf O Hf Hf O O O Hf Hf O O O O O Hf O O O Hf O O O Hf Hf O Hf O Hf Hf O O O O O O O O O Hf O O O O O O O Al O Al O Dy O O O Dy O", "tags": "0010101110110011100001100000111101010111100011001100110001111111000011002121222112111212221121211121112122122111121222122221211111122211222212121111111111", "positions_angstrom": [[1.993, 1.491, 9.041], [4.124, 2.274, 7.644], [3.731, 6.424, 14.211], [9.264, 4.665, 6.119], [9.004, 9.286, 10.546], [5.684, 2.677, 5.612], [4.916, 9.963, 9.66], [4.513, 2.351, 10.872], [9.163, 0.79, 12.82], [8.797, 4.752, 7.674], [6.159, 8.94, 10.168], [0.767, 5.88, 9.953], [2.145, 7.383, 8.104], [10.11, 0.345, 8.796], [6.059, 5.043, 10.604], [3.468, 9.068, 14.136], [3.53, 3.278, 9.996], [0.971, 0.713, 8.033], [4.201, 2.12, 6.038], [4.209, 0.537, 5.676], [8.827, 8.846, 6.129], [6.516, 0.946, 12.634], [8.683, 10.406, 9.414], [0.707, 1.694, 6.75], [6.186, 9.282, 6.108], [2.077, 8.446, 6.871], [9.853, 7.606, 6.439], [4.667, 9.713, 6.497], [7.908, 1.304, 11.98], [5.309, 7.794, 12.55], [9.926, 4.727, 12.131], [6.567, 4.702, 9.13], [0.854, 7.152, 9.068], [8.596, 4.178, 11.502], [7.365, 2.613, 7.743], [5.568, 3.606, 11.283], [4.688, 10.034, 8.085], [3.854, 8.949, 10.489], [0.586, 9.764, 12.353], [0.921, 8.501, 10.07], [5.785, 7.981, 14.938], [10.065, 7.369, 8.065], [2.804, 2.816, 5.465], [7.881, 3.848, 8.661], [5.021, 1.022, 10.111], [10.736, 0.659, 13.109], [1.689, 9.894, 7.476], [1.978, 3.761, 7.742], [1.167, 1.885, 12.666], [5.127, 6.353, 10.532], [3.549, 8.567, 6.196], [7.71, 10.076, 8.132], [4.465, 7.85, 13.963], [10.332, 6.127, 12.845], [2.926, 2.761, 8.611], [8.186, 3.61, 5.446], [1.425, 3.113, 6.357], [9.864, 7.48, 12.106], [10.39, 8.765, 11.242], [0.404, 0.662, 14.752], [5.081, 7.944, 10.926], [7.956, 2.96, 12.373], [8.017, 1.071, 10.371], [2.563, 5.304, 13.956], [9.304, 6.249, 5.703], [7.235, 2.443, 6.121], [7.643, 9.903, 6.522], [7.726, 0.898, 5.83], [8.725, 3.621, 10.01], [1.419, 6.092, 13.141], [0.268, 4.088, 5.786], [0.856, 7.983, 5.888], [8.863, 4.788, 22.378], [9.94, 8.262, 18.816], [2.318, 3.035, 22.002], [10.026, 1.223, 18.723], [8.86, 1.289, 22.373], [0.847, 10.036, 20.616], [10.233, 8.285, 20.903], [4.706, 1.219, 18.775], [10.323, 3.028, 16.784], [0.845, 3.037, 20.614], [6.02, 8.224, 16.999], [7.361, 5.356, 11.639], [9.98, 4.818, 18.765], [3.57, 10.043, 20.418], [7.551, 1.498, 18.211], [2.319, 10.036, 22.004], [2.319, 6.535, 21.997], [7.57, 6.536, 22.005], [4.722, 4.82, 18.804], [3.549, 3.04, 18.338], [4.985, 8.288, 20.9], [3.329, 10.097, 18.293], [3.613, 8.288, 22.37], [8.523, 10.017, 18.308], [8.567, 6.467, 18.228], [6.751, 1.994, 15.368], [7.566, 3.035, 22.002], [1.784, 4.654, 15.245], [8.94, 3.007, 18.321], [0.762, 4.984, 16.836], [1.17, 1.287, 22.43], [9.37, 6.135, 14.174], [3.613, 4.785, 22.368], [10.233, 1.286, 20.902], [0.604, 1.073, 16.633], [6.422, 8.29, 22.43], [6.095, 3.035, 20.612], [2.168, 8.419, 18.685], [9.932, 9.918, 16.889], [9.994, 6.623, 16.848], [6.029, 1.208, 16.888], [3.572, 6.538, 20.414], [4.728, 6.48, 16.882], [6.098, 6.538, 20.615], [4.98, 1.285, 20.902], [1.172, 4.789, 22.428], [2.01, 9.855, 16.532], [8.821, 10.036, 20.419], [7.568, 10.036, 22.002], [10.231, 4.786, 20.903], [8.863, 8.286, 22.376], [5.959, 4.876, 16.698], [1.172, 8.283, 22.428], [3.358, 6.518, 18.307], [0.746, 8.284, 17.264], [7.278, 6.617, 16.563], [3.284, 3.998, 13.365], [2.271, 1.466, 17.902], [7.57, 4.5, 17.911], [8.82, 6.536, 20.42], [0.848, 6.536, 20.608], [6.421, 4.786, 22.427], [7.098, 9.939, 16.832], [1.97, 6.728, 16.856], [4.984, 4.786, 20.898], [6.419, 1.286, 22.428], [3.566, 3.032, 20.415], [3.612, 1.288, 22.378], [2.242, 4.592, 18.162], [8.817, 3.04, 20.418], [4.699, 8.382, 18.65], [6.099, 10.037, 20.609], [3.251, 10.327, 15.258], [4.031, 1.856, 12.312], [2.687, 2.321, 13.333], [7.455, 8.18, 18.536], [7.321, 6.501, 13.979], [4.532, 10.152, 16.576], [4.891, 3.097, 16.868], [6.305, 4.77, 14.752], [5.831, 2.744, 13.576], [3.143, 1.483, 14.835]]}, "notes_on_the_results": {"known_limit": "Where our DFT code holds a lanthanide's 4f shell in the core, it uses pslibrary's PAW files with an added f projector. That projector was set by agreement with VASP, so a repeat in VASP isn't wholly independent. "}, "run_times": ["melt and quench of 2 cells with the learned potential PET-MAD, 64 runs (154 atoms): 1,965 to 4,939 s each on 4 vCPUs (AMD EPYC, Intel Xeon).", "r²SCAN relaxation in our DFT code, 126 runs (154 atoms): 100 to 594 s each on 16 vCPUs (AMD EPYC, Intel Xeon).", "HSE06 single point in our DFT code, 4 runs (154 atoms): 413 to 609 s each on 16 vCPUs (AMD EPYC)."]}